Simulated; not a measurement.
{"capacitor": "A film of wurtzite Ga₀.₆₇Sc₀.₃₃N (0001), 8 cation planes thick, at the polar bulk's lattice, between Mo-ended MoN(0001) electrodes", "model": "It's a periodic stack at 0 K, which starts as one domain with abrupt, coherent interfaces, though the search may move their outermost anions. One slab of the electrode joins the film's top to the next image's bottom, which shorts the capacitor. The cell's area is 28.4 Å², each plane has 3 of the film's cations, and the electrodes are strained onto it. The alloy is one ordered arrangement, with the same composition in every layer, and its rarer cations in zigzag chains of neighbours across the film, so its gap can differ from a random alloy's. Unless a change is named, the film starts stoichiometric, in whole bilayers. Polarisation is counted from the flat, layered form's, so it points to the metal-polar face.", "method": "Plane-wave PAW DFT in VASP 6.6.1 at 520 eV, with 5 irreducible k-points, Gaussian smearing of 0.15 eV and no spin. For each face the learned potential PET-MAD proposed structures, from a basin-hopping search of the registry and the outermost atoms' places, at one orientation of the electrode. Where it found several low ones, they were ranked by three DFT steps each, in a film of 6 cation planes whose middle was held as in the bulk. The whole stack's atoms and its third cell vector were then relaxed in r²SCAN+rVV10, with PET-MAD proposing the steps. Every other method is a single point on that structure. A barrier is the distance from the Fermi level to the film's band edge, extrapolated to its outermost cations along the straight line of the electrostatic potential at its middle's atoms, whose slope is the field. In a polar (001) fluorite that line is fitted with a tail from each face, which falls to 31% a plane, so its field is the one that the middle would have without the faces' distortions. r²SCAN+rVV10's edges are those of a crystal that repeats the film's middle, on a Γ-centred mesh and without spin–orbit coupling. Each other method's edges are those, moved by its difference from r²SCAN+rVV10 in the bulk. r²SCAN+rVV10, PBEsol, LDA and RPBE, whose gaps are too small, are each self-consistent in the whole stack. The values with HSE06's edges keep r²SCAN+rVV10's potential and Fermi level in the stack. The polarisation is the Berry phase of the crystal that repeats the middle, and the displacement field adds the electrons' response to the film's field, by PBEsol's optical permittivity. A layer's offset is null where it lacks a fifth or more of the bulk's anions. A contact is a pair within 1.2 times the sum of its covalent radii, and isn't a bond where anions lie between two metals.", "known_errors": "These ideal interfaces miss our marks against measured ones, which are rough, oxidised and full of defects. Our 52 barriers with HSE06's edges are a mean of 0.6 eV (28%) off, counting three that we couldn't calculate as wholly wrong, and their changes between electrodes 0.47 eV (94%), with 71% of signs right. In GaN the Fermi level always came out too near the valence band, by up to 1.2 eV. In our own tests, HSE06 in the whole stack differed from its edges alone by a mean of 0.15 eV, and by up to 0.7 (25%). An electrode twice as thick moved two stacks' barriers by up to 0.07 eV (3%), and Quantum ESPRESSO matched VASP's PBEsol barriers to a mean of 0.01 eV (under 1%). The barriers' changes on switching also miss our mark. Eight are a mean of 0.7 eV (130%) from measured ones, which is worse than guessing no change. SrRuO₃'s screening length on BaTiO₃ is 2.1 and 3.4 times two measured ones. An electrode twice as thick moved two stacks' changes by 0.05 eV (14 and 10%). Faces of nearly the same energy can have very different barriers, and the search can miss a lower one. Between HfO₂, Hf₀.₅Zr₀.₅O₂ and ZrO₂ on one electrode, beyond the usual shift between those films, 30% of the barriers differed by over 0.25 eV (14% of their mean), and the worst by 2.5 eV, which can reverse the change on switching. So such a difference may come from the face that was found, and not from the film or electrode.", "doubts": ["Some of these results are doubtful; see the notes after them."], "the_film's_bulk": {"lattice": "stress-free", "atoms_in_its_cell": 12, "that_cell's_r²SCAN+rVV10_edges_A": [5.725, 5.725, 5.174], "angles_deg": [90.0, 90.0, 120.0], "gaps_eV": {"r²SCAN+rVV10": 3.49, "PBEsol": 3.05, "LDA": 3.09, "RPBE": 3.19, "HSE06": 4.32}, "the_polar_phase's_r²SCAN+rVV10_polarisation_across_the_film_uC_per_cm2": 114.9, "its_PBEsol_optical_permittivity": 6.32}, "the_electrodes": {"crystal": "NiAs-type MoN", "face": "Mo-ended MoN(0001)", "r²SCAN+rVV10_bulk_a_b_c_A": [2.852, 2.852, 5.681], "principal_strains_to_fit_the_film_percent": [0.4, 0.3], "atomic_planes": 9, "atoms_in_its_first_plane": {"Mo": 4}}, "on_switching": {"about": "The downward state is the upward one inverted. Each polarity has its own lowest interfaces, so these include any change in their bonding or registry, which a real electrode may not follow. The effective screening length is ε₀ times the barrier's change over the displacement field's, and is negative where that bonding outweighs the imperfect screening.", "either_electrode": {"electron_barrier_with_the_polarisation_pointing_away_less_towards_it_eV": {"PBEsol": 0.0, "RPBE": 0.0, "the_methods_agree_in_sign": "too close to tell"}}}, "polarised_upwards": {"outcome": "It stays polar, with 101% of the bulk's polarisation across its middle.", "between_the_outermost_cation_planes_A": 17.97, "barriers_at_the_bottom_and_top_eV": {"HSE06's edges on r²SCAN+rVV10's line-up": {"for_electrons": [1.43, 1.45], "for_holes": [2.86, 2.83]}, "r²SCAN+rVV10": {"for_electrons": [1.1, 1.12], "for_holes": [2.35, 2.32]}, "PBEsol": {"for_electrons": [0.89, 0.89], "for_holes": [2.12, 2.12]}, "LDA": {"for_electrons": [0.94, 0.93], "for_holes": [2.11, 2.12]}, "RPBE": {"for_electrons": [0.98, 0.99], "for_holes": [2.16, 2.16]}, "PBEsol_on_a_finer_k-mesh": {"for_electrons": [0.92, 0.91], "for_holes": [2.09, 2.1]}}, "upward_field_in_the_film_MV_per_cm": {"PBEsol": 0.0, "RPBE": 0.0}, "r²SCAN+rVV10_in_the_middle": {"upward_polarisation_of_its_structure_at_no_field_uC_per_cm2": 116.4, "upward_displacement_field_uC_per_cm2": 116.5, "strain_across_the_film_percent": 0.2}, "r²SCAN+rVV10_cation_planes_from_the_bottom": {"height_A": [0.0, 2.55, 5.12, 7.7, 10.3, 12.92, 15.57, 17.97], "cations'_offset_above_their_layer's_anions_A": [1.19, 0.59, 0.57, 0.58, 0.59, 0.61, 0.63, -1.41], "that_offset_in_the_bulk_A": [0.58, 0.58, 0.58, 0.58, 0.58, 0.58, 0.58, 0.58], "states_at_the_Fermi_level_per_eV_and_cation": [0.099, 0.02, 0.0029, 0.00065, 0.0003, 0.0014, 0.011, 0.063], "cations'_mean_Bader_charge_e": [1.04, 1.66, 1.7, 1.7, 1.7, 1.7, 1.3, 0.48]}, "r²SCAN+rVV10_interfaces": {"bottom": {"outermost_cations_to_the_electrode's_first_plane_A": 2.48, "that_plane's_buckling_A": 0.08, "outermost_non-metals'_heights_beyond_those_cations_A": {"N": [1.15, 1.2, 1.23]}, "contacts_from_the_film_to_the_electrode": [{"pair": "N–Mo", "per_nm2": 31.7, "shortest_and_mean_A": [2.04, 2.1]}, {"pair": "Ga–Mo", "per_nm2": 14.1, "shortest_and_mean_A": [2.66, 2.81]}, {"pair": "Sc–Mo", "per_nm2": 10.6, "shortest_and_mean_A": [2.99, 3.03]}], "this_face_has_reacted": "The electrode took 3 of the film's N in each cell, against 3 of its cations in a plane.", "Bader_charge_of_the_electrode's_nearer_half_e_per_nm2": 7.79, "outermost_non-metals'_mean_Bader_charges_e": {"N": -1.38}, "search": "PET-MAD relaxed 192 structures, and DFT tried 3. In J/m² over the chosen one they had 0.00, 0.32, 0.40 in r²SCAN+rVV10, roughly, and 0.00, 0.30, 0.32 on PET-MAD."}, "top": {"outermost_cations_to_the_electrode's_first_plane_A": 2.65, "that_plane's_buckling_A": 0.08, "outermost_non-metals'_heights_beyond_those_cations_A": {"N": [1.38, 1.42, 1.43]}, "contacts_from_the_film_to_the_electrode": [{"pair": "N–Mo", "per_nm2": 31.7, "shortest_and_mean_A": [2.04, 2.06]}, {"pair": "Ga–Mo", "per_nm2": 14.1, "shortest_and_mean_A": [2.61, 2.88]}, {"pair": "Sc–Mo", "per_nm2": 10.6, "shortest_and_mean_A": [2.94, 3.23]}], "the_film_is_reconstructed_here": "Its last bilayer has flipped over, with N outside its cations, and its outermost cations lie up to 1.2 Å from the bulk's sites.", "this_face_has_reacted": "The electrode took 3 of the film's N in each cell, against 3 of its cations in a plane.", "Bader_charge_of_the_electrode's_nearer_half_e_per_nm2": 8.25, "outermost_non-metals'_mean_Bader_charges_e": {"N": -1.27}, "search": "PET-MAD relaxed 192 structures, and DFT tried 4. In J/m² over the chosen one they had 0.03, 0.03, 0.00, 0.28 in r²SCAN+rVV10, roughly, and -0.03, -0.03, 0.00, 0.13 on PET-MAD."}}, "r²SCAN+rVV10_structure": {"formula": "N40Sc8Ga16Mo20", "cell_A": [[5.725, 0.0, 0.0], [-2.862, 4.958, 0.0], [-2.618, 1.385, 34.431]], "atoms_x_y_z_A": "N -0.09 4.36 -6.85; N 4.21 1.85 -6.78; N 1.34 1.87 -6.68; N 2.78 4.34 -6.61; Mo -0.17 2.80 -5.34; Mo 1.45 0.21 -5.33; Mo 4.10 0.22 -5.32; Mo 2.85 2.60 -5.31; N -0.10 1.05 -3.95; N 1.34 3.51 -3.90; N -1.53 3.51 -3.86; N 2.78 1.04 -3.75; Mo 1.32 0.21 -2.52; Mo -0.08 2.66 -2.51; Mo 4.21 0.21 -2.47; Mo 2.76 2.69 -2.44; N -0.08 1.07 -1.23; N -1.51 3.50 -1.20; N 1.34 3.52 -1.15; Ga 2.75 1.20 -0.24; Sc 2.85 4.49 0.07; Ga -0.09 3.73 0.17; N 2.98 1.88 1.71; N 0.11 3.21 1.99; N 5.68 0.01 2.17; Sc 2.02 0.12 2.51; Ga -0.96 1.70 2.52; Ga 1.95 3.27 2.61; N 4.68 1.77 4.48; N 1.84 3.18 4.52; N 2.02 0.01 4.64; Sc 5.68 0.01 5.03; Ga 0.00 3.27 5.14; Ga 2.88 1.69 5.19; N 0.08 3.19 7.08; N 2.94 1.76 7.12; N 2.76 4.96 7.17; Sc -0.91 4.95 7.63; Ga -0.95 1.68 7.74; Ga 1.91 3.28 7.74; N -1.01 1.75 9.68; N 1.85 3.21 9.70; N -0.86 4.96 9.74; Sc 5.71 0.01 10.28; Ga 2.87 1.66 10.30; Ga 0.00 3.29 10.31; N 2.93 1.71 12.26; N 0.04 3.24 12.27; N 5.69 0.02 12.40; Ga 1.92 3.28 12.83; Ga -0.96 1.69 12.91; Sc 1.96 0.01 13.01; N 1.85 3.20 14.73; N 4.68 1.73 14.89; N -0.92 4.92 15.21; Ga 0.07 3.21 15.54; Sc 2.70 4.92 15.56; Ga 2.85 1.75 15.61; Ga 1.56 2.67 17.58; Sc -0.67 4.64 17.90; Ga -0.24 0.73 18.41; N -1.24 3.27 19.35; N 1.58 3.27 19.39; N 3.02 0.76 19.39; Mo 1.59 1.59 20.58; Mo 3.05 4.07 20.59; Mo 4.41 1.63 20.61; Mo 0.15 4.08 20.66; N 0.14 0.78 21.89; N 1.59 3.24 22.00; N -1.28 3.27 22.05; N 3.00 0.77 22.07; Mo 1.45 1.61 23.44; Mo 2.94 4.18 23.44; Mo 4.54 1.56 23.45; Mo 0.26 3.99 23.49; N 3.00 2.43 24.74; N -1.27 4.90 24.81; N 1.59 4.92 24.93; N 0.15 2.42 24.97; Mo 1.72 1.56 26.27; Mo 3.11 3.99 26.27; Mo 4.32 1.65 26.28; Mo 0.06 4.17 26.30"}}, "notes_on_the_results": {"doubts": ["In this stack, the bottom face reacted in the search and isn't abrupt, as the electrode took 3 of the film's N in each cell, against 3 of its cations in a plane.", "In this stack, the top face reacted in the search and isn't abrupt, as the electrode took 3 of the film's N in each cell, against 3 of its cations in a plane."]}, "run_times": ["r²SCAN+rVV10 relaxation of the film's bulk crystal in VASP (12 atoms): 2,626 s on 32 vCPUs (AMD EPYC).", "r²SCAN+rVV10, PBEsol, LDA, RPBE, TASK band edges of the film's bulk crystal in VASP (12 atoms): 239 s on 32 vCPUs (AMD EPYC).", "HSE06 band edges of the film's bulk crystal in VASP (12 atoms): 3,749 s on 32 vCPUs (AMD EPYC).", "r²SCAN+rVV10 Berry phases and PBEsol optical permittivity of the film's bulk crystal in VASP (12 atoms): 886 s on 32 vCPUs (AMD EPYC).", "r²SCAN+rVV10 relaxation of an electrode's bulk crystal in VASP (4 atoms): 337 s on 16 vCPUs (Intel Xeon).", "search for an interface's structure with the learned potential PET-MAD, 2 runs (60 atoms): 246 to 272 s each on 32 vCPUs (AMD EPYC, Intel Xeon).", "first relaxation of a capacitor with the learned potential PET-MAD, 7 runs (72 to 84 atoms): 16 to 21 s each on 8 vCPUs (AMD EPYC).", "r²SCAN+rVV10 relaxation of a capacitor in VASP, with steps from PET-MAD, 7 runs (72 to 84 atoms): 1,169 to 2,381 s each on 32 vCPUs (AMD EPYC, Intel Xeon).", "r²SCAN+rVV10 single point of a capacitor in VASP, with Bader charges by critic2 (84 atoms): 604 s on 32 vCPUs (AMD EPYC).", "PBEsol, LDA, RPBE single points of a capacitor in VASP (84 atoms): 813 s on 32 vCPUs (AMD EPYC).", "PBEsol single point of a capacitor in VASP (84 atoms): 509 s on 32 vCPUs (Intel Xeon).", "r²SCAN+rVV10 single point of a capacitor with spin in VASP (84 atoms): 1,822 s on 32 vCPUs (AMD EPYC).", "r²SCAN+rVV10 band edges and Berry phase of a crystal that repeats the film's middle in VASP (12 atoms): 99 s on 32 vCPUs (AMD EPYC)."]}